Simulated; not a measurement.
{"formula": "KSnVTe4", "space_group": "Pm", "property": "Mössbauer parameters", "of": {"nucleus": "119Sn"}, "method": {"name": "r²SCAN+rVV10", "program": "dft", "known_error": "In our tests its isomer shifts missed 27 measured ones by 0.12 mm/s on average, and its splittings were typically a quarter off, and too large for tin(II)."}, "notes": ["The parameters are for atoms at rest. Velocities are for the γ ray of 23.87 keV. The splitting has the sign of eQVzz, for the excited level's tabulated quadrupole moment Q of −132 mb (Stone, IAEA, INDC(NDS)-0833, 2021).", "The hyperfine field rests on the calculated magnetic order, leaves out its orbital and dipolar parts, and isn't given as a value. At Sb in Pd₂MnSb it was 15% too large (Phys. Rev. C 13, OSTI 7362589).", "The isomer shift is against CaSnO₃ or SnO₂, from the density at the nucleus by a straight line that is fitted to the measured shifts of 27 sites. How well it ranks similar crystals hasn't been tested.", "Spin–orbit coupling is left out, which can move the gradients at and beside Sn and Te. In our tests it moved some heavy elements' by next to nothing, and Bi's in Bi₂Se₃ by over half.", "The gradients are those of the magnetic state, whose order, uneven filling of the orbitals or slight distortion can give a site a gradient or an asymmetry that the structure's symmetry forbids.", "The remaining notes are on the crystal's structure and ground state.", "A non-collinear magnetic order, of which none was calculated, may be lower.", "r²SCAN+rVV10 can choose the wrong magnetic order, or give one to a crystal that really has none."], "caution": "The crystal's structure or ground state is in some doubt; see the notes after the results.", "values": {"sites": {"Sn": {"isomer_shift_mm_per_s": 2.02, "quadrupole_splitting_mm_per_s": 0.06, "Vzz_1e21_V_per_m2": -0.74, "asymmetry": 0.29, "Vzz_axis": "at 52° to its shortest bond (to Te)", "contact_hyperfine_field_T": null}}}, "structure": {"cell": {"a": 7.236, "b": 3.946, "c": 8.849, "beta": 107.95}, "sites": [["K", "1a", 0, 0, 0], ["Sn", "1b", 0.3326, 0.5, 0.4913], ["V", "1a", 0.8366, 0, 0.4915], ["Te", "1a", 0.2161, 0, 0.6908], ["Te", "1a", 0.4568, 0, 0.2943], ["Te", "1b", 0.7452, 0.5, 0.6789], ["Te", "1b", 0.9212, 0.5, 0.301]], "relaxed_in": "r²SCAN+rVV10", "starting_structure": "a calculated one, made by putting other elements into a structure from the Materials Project or the Crystallography Open Database and relaxing it with the learned potential PET-OMat"}, "ground_state": {"method": "r²SCAN+rVV10", "program": "dft", "energy_above_hull_meV_per_atom": 80, "magnetic_order": "antiferromagnetic"}, "notes_on_the_results": {"notes": ["At Sn the calculation gives a contact hyperfine field of zero.", "By Löwdin's projections, Sn's valence shell holds 1.46 s and 2.24 p electrons, of which the p orbital along the axis of Vzz holds 0.75 electrons, and the two across it 0.75 each on average. These counts move charge from anions to cations, so they compare only between sites with like neighbours, and to about 0.03 electron. In our tests an imbalance of under 0.2 electron followed the gradient poorly. In a few test crystals an s electron was worth about +3.6 mm/s of shift, and a p electron −0.4.", "The remaining notes are on the crystal's structure and ground state.", "Calculated moments can open a gap as narrow as this crystal's in one that is really a metal, as r²SCAN's do in TaSe₂, though a real gap may also be wider."]}, "run_times": {"this_property": ["r²SCAN+rVV10 single point with electric field gradients (14 atoms, 200 k-points, spin-polarised): 2.0 min on 16 vCPUs (Intel Xeon).", "r²SCAN+rVV10 single point (14 atoms, 200 k-points, spin-polarised): 2.0 min on 16 vCPUs (Intel Xeon).", "Together these used 66 vCPU-minutes."]}}